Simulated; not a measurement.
{"formula": "PtInTeO6", "space_group": "P4_2nm", "property": "band gap", "method": {"name": "HSE06, without phonons or spin–orbit coupling, but for the values that name the coupling", "program": "dft", "known_error": "In our tests HSE06 closed several narrow gaps, of up to 0.3 eV, and an optical one of 0.75 eV. A zero can also be false where the real crystal has a lower symmetry."}, "notes": ["The calculation keeps the crystal's symmetry, so it could miss a gap that needs orbitals or charges to order, or atoms to pair."], "structure": {"cell": {"a": 4.785, "c": 9.613}, "sites": [["Pt", "2a", 0, 0, 0], ["In", "2a", 0, 0, 0.3343], ["Te", "2a", 0, 0, 0.6655], ["O", "4c", 0.1821, 0.1821, 0.8333], ["O", "4c", 0.197, 0.197, 0.1614], ["O", "4c", 0.198, 0.198, 0.5097]], "relaxed_in": "r²SCAN", "starting_structure": "a calculated one from the Alexandria database"}, "values": {"band_gap_eV": 0.0, "band_gap_with_spin_orbit_eV": 0.0}, "ground_state": {"method": "r²SCAN", "program": "dft", "energy_above_hull_meV_per_atom": 115, "band_gap_eV": 0.0, "band_gap_with_spin_orbit_eV": 0.0, "magnetic_order": "none"}, "notes_on_the_results": {"notes": ["When HSE06 is made self-consistent with spin–orbit coupling, there is still no gap."]}, "run_times": {"this_property": ["HSE06 single point with band energies (18 atoms, 64 k-points, bands at 2 k-points): 40 s on 16 vCPUs (AMD EPYC).", "HSE06 single point (18 atoms, 64 k-points): 33 s on 16 vCPUs (AMD EPYC).", "r²SCAN+SOC single point with band energies (18 atoms, 128 k-points, with a search for the band edges over many further k-points): 37 s on 16 vCPUs (AMD EPYC).", "HSE06+SOC single point with band energies (18 atoms, 64 k-points, bands at 1 k-point): 3.5 min on 32 vCPUs (AMD EPYC).", "Together these used 2.3 vCPU-hours."]}}